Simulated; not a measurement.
{"fragment": "cyclo[C(C(CH2)(CH3))CHCHC(CH2)CHCH]", "formula": "C10H11", "face": "Ru(0001)", "about": "Part of a network of reactions for the thermal atomic layer deposition of Ru on itself. The slab was cut from the crystal at rev-vdW-DF2's lattice (a = 2.711, c = 4.276 Å), and is 6.4 Å thick, with its lowest 50% of atoms held. In rev-vdW-DF2's tests of this slab with Cl, CO and an adatom, a finer k-mesh than the energies' moved an energy of adsorption by up to 0.01 eV (0.5%), a wider cell (where the site was the same) by 0.01 eV (0.6%), and more held layers by 0.07 eV (3.3%), where the percentages are of those energies' mean size.", "method": "Plane-wave PAW DFT. rev-vdW-DF2 made the structures and vibrations, from starts that learned potentials proposed, and r²SCAN+rVV10, optB88-vdW and RPBE are single points on those structures. optB88-vdW is close kin to rev-vdW-DF2, so their agreement shows little, and RPBE has no dispersion, so it binds large fragments too weakly. A star marks what is adsorbed. Each fragment is alone in its cell on a clean face, where a film that grows is crowded and rough. Energies are electronic, with no zero-point energy unless they say so. The slab is Ru100, with its lowest 50 atoms held, in a cell of 1.59 nm² by 25 Å, with a dipole correction. Its k-mesh is 2×2 shifted for structures and 3×3 shifted for energies, which are extrapolated from a Gaussian smearing of 0.2 eV. Each energy had a search for lower electronic states. rev-vdW-DF2's also tested for a magnet, and the other methods have spin only where it found one. Free molecules and solids were relaxed in rev-vdW-DF2 too, in cells and meshes of their own, and each method has one cutoff for them and the slab. Atoms count as bonded within 1.22 times the sum of their covalent radii plus 0.1 Å, and hollows of different stacking aren't told apart. Wavenumbers are with the slab held still, so by the reduced mass the stretch of a bond to one of its atoms is too low, by up to about half where that atom is much the lighter.", "search": "The learned potential PET-MAD relaxed 112 starts, which were made by docking it at random sites. It then tried 96 changes to the lowest. Another learned potential relaxed 144 more starts. DFT relaxed 4 of the proposed structures.", "known_errors": ["Against 9 binding energies of H, O and small molecules on Ru, Rh and Ir, derived from measurements, the mean absolute error was 0.33 eV (29% of the mean size) in rev-vdW-DF2, 0.49 (43%) in r²SCAN+rVV10, 0.33 (29%) in optB88-vdW and 0.29 (25%) in RPBE. In rev-vdW-DF2, all of them were too strong. RPBE's error is mostly that of NH₃ and two alkanes, which it binds too weakly or not at all. In rev-vdW-DF2, 7 differences between them of over 0.2 eV (0.61 on average) were 25% off, and 100% had the right sign. So rev-vdW-DF2 missed our pass mark (0.2 eV and 25%, with differences under 50% off and 85% right in sign). Trends between faces are barely tested. No measured case had a halogen, a precursor or a large ligand, or was on Mo or a compound.", "A random 75 early fragments were searched again, about three times as hard and from another seed. In rev-vdW-DF2 that found a state over 0.1 eV lower (3% of a mean formation energy) in 6 of them, by at most 0.8 eV. The larger ones among them had had about 50 to 65 starts on PET-MAD, where later ones have 112."], "first_starts_that_became_something_else_on_PET-MAD": {"cyclo[C(C(CH2)(CH3))CHCC(CH2)CHCH]* + H*": 5, "cyclo[C(C(CH2)(CH3))CCHC(CH2)CHCH]* + H*": 3, "cyclo[C(C(CH2)(CH3))CHCHCCH2CHCH]*": 1, "[CH2][C]([CH3])[C]1[CH][CH]2[C]([CH2])[CH]2[CH]1*": 1, "others": 1}, "formation_energy_eV": {"reaction": "10 CH4(g) → cyclo[C(C(CH2)(CH3))CHCHC(CH2)CHCH]* + 14.5 H2(g)", "rev-vdW-DF2": 6.41, "r²SCAN+rVV10": 7.2, "optB88-vdW": 6.73, "RPBE": 10.66, "range": "4.25 eV, 55% of their mean size (0.79 eV without RPBE)", "signs": "agree"}, "in_rev-vdW-DF2": {"bonded": "C to 1 Ru (×7); C to 2 Ru", "bonds_to_the_slab_Å": {"C1–Ru(s)": [2.29], "C4–Ru(s)": [2.1], "C5–Ru(s)": [2.5], "C7–Ru(s)": [2.19], "C10–Ru(s)": [2.15], "C11–Ru(s)": [2.26, 2.44], "C18–Ru(s)": [2.15], "C20–Ru(s)": [2.49]}, "own_bonds_Å": {"C1–C4": 1.47, "C4–C5": 1.45, "C5–C7": 1.44, "C7–C9": 1.46, "C9–C10": 1.47, "C10–C11": 1.47, "C10–C14": 1.51, "C9–C18": 1.45, "C4–C20": 1.45, "C18–C20": 1.44}, "bader_charge_e": -0.77, "bader_charges_e": {"C1": -0.22, "C4": -0.09, "C5": -0.11, "C7": -0.11, "C9": -0.06, "C10": -0.08, "C11": -0.25, "C14": 0.03, "C18": -0.11, "C20": -0.12}, "work_function_eV": {"clean": 5.29, "with_it": 4.32}, "d_band_centre_of_the_bonded_atoms_when_clean_eV": -1.46, "largest_move_of_a_slab_atom_Å": 0.1, "wavenumbers_cm-1": "73 95 109 186 207 257 265 280 293 298 338 369 374 456 482 486 511 570 582 643 648 649 676 737 748 782 821 827 881 934 949 958 979 987 1012 1048 1061 1107 1163 1188 1233 1281 1282 1334 1337 1342 1356 1381 1387 1416 1421 1430 2642 2858 2878 2896 2922 2942 2962 2969 2982 3059 3087", "poses_and_their_eV_above_it_on_the_structures_mesh": [["C to 1 Ru (×7); C to 2 Ru", 0.0], ["C to 1 Ru (×8); H to 1 Ru", 0.13], ["C to 1 Ru (×7); C to 2 Ru; H to 1 Ru", 0.24]], "structure_Å": "C1 0.00 0.00 1.92; H2 0.91 0.51 2.28; H3 -0.91 0.52 2.27; C4 -0.02 -1.46 2.09; C5 1.21 -2.23 2.11; H6 2.14 -1.70 2.37; C7 1.20 -3.66 2.22; H8 2.08 -4.15 2.64; C9 -0.06 -4.39 2.16; C10 -0.07 -5.86 2.23; C11 -1.28 -6.59 1.86; H12 -1.33 -7.62 2.26; H13 -2.27 -6.08 2.05; C14 0.98 -6.58 3.04; H15 0.95 -7.66 2.83; H16 0.79 -6.44 4.12; H17 2.00 -6.23 2.83; C18 -1.30 -3.63 2.17; H19 -2.19 -4.08 2.61; C20 -1.26 -2.19 2.06; H21 -2.18 -1.64 2.33; Ru(s) -0.01 -1.23 0.00; Ru(s) 1.40 -3.63 0.05; Ru(s) -0.01 -6.01 0.09; Ru(s) -2.76 -5.99 0.01; Ru(s) -1.42 -3.61 0.02"}, "run_times": ["a search for a fragment's poses with the learned potential PET-MAD (121 atoms): 779 s on 16 vCPUs (AMD EPYC).", "relaxations with a learned potential, and not DFT (121 atoms): 33 s on one shared H100.", "rev-vdW-DF2 relaxation of a slab, 5 runs (100 to 121 atoms): 82 to 550 s each on 16 vCPUs (AMD EPYC).", "rev-vdW-DF2 single point on a slab, with a search for lower electronic states, 3 runs (100 to 121 atoms): 47 to 960 s each on 16 vCPUs (AMD EPYC).", "r²SCAN+rVV10 single point on a slab, with a search for lower electronic states, 2 runs (100 to 121 atoms): 266 to 522 s each on 16 vCPUs (AMD EPYC).", "optB88-vdW single point on a slab, with a search for lower electronic states, 2 runs (100 to 121 atoms): 78 to 174 s each on 16 vCPUs (AMD EPYC).", "RPBE single point on a slab, with a search for lower electronic states, 2 runs (100 to 121 atoms): 54 to 111 s each on 16 vCPUs (AMD EPYC).", "rev-vdW-DF2 force constants of an adsorbate by finite differences in the DFT code, 4 runs (121 atoms): 1,310 to 1,932 s each on 16 vCPUs (AMD EPYC)."]}